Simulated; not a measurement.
{"formula": "Ti2Ta2Nb3", "space_group": "C2/m", "property": "optical response and colour of a metal", "method": {"name": "r²SCAN", "program": "dft", "known_error": "In our tests on 21 metals, its reflectance near 633 nm missed the measured one by 4 percentage points in the median, but by 19 to 28 in copper, TiN and AuAl₂, and in an earlier test by 38 in VN."}, "notes": ["The spectrum is that of independent particles, without local fields or spin–orbit coupling. The free electrons' damping isn't calculated, but taken as 0.1 eV. The transitions between bands are smeared by 0.1 eV, and their lifetimes, which would smooth peaks and dips, are left out.", "A reflectance is a flat surface's at normal incidence, and the colour is that of its mirror reflection in daylight. They and ε are means over polarisations. The film is free-standing and has that mean ε, and the sunlight is AM1.5G. The sphere is far smaller than the wavelength, and a value for a range is a mean over photon energy.", "The lowest plasmon is taken as the first energy at which ε₁ rises through zero with an ε₂ under 2, or under 5 if that zero is sharp. The strongest peak of energy loss can lie far higher. Over 8 eV ε₁ often grazes zero, so the plasmon can be many eV wide, and another zero could have counted. Its energy hasn't been tested against measurement."], "values": {"unscreened_plasma_energy_of_free_electrons_eV": 5.11, "least_unscreened_plasma_energy_over_polarisations_eV": 4.35, "polarisation_of_plasmon_and_onset": "in the direction in which the crystal conducts best", "lowest_plasmon_eV": 20.16, "interband_onset_eV": null, "reflectance_percent": {"450 nm": 49, "550 nm": 50, "633 nm": 60, "650 nm": 63}, "permittivity_at_633_nm": {"ε1": -6.9, "ε2": 13}, "interband_ε2": {"0.5 eV": 143, "0.75 eV": 85, "1 eV": 51, "1.25 eV": 28, "1.5 eV": 19, "2 eV": 13, "3 eV": 16, "5 eV": 16}, "plasmonic_quality_−ε1/ε2_at_633_nm": 0.53, "colour_CIELAB": {"L*": 77, "a*": 6, "b*": 2, "C*": 6}, "sunlight_absorbed_by_an_opaque_piece_percent": 32, "daylight_through_a_10_nm_film_percent": 30, "width_of_hyperbolic_range_eV": 0.0, "absorption_of_a_small_sphere_in_water_um2_per_um3": {"400 to 700 nm": 16, "700 to 1350 nm": 3.3}, "mean_interband_ε2_from_800_to_2500_nm": 58}, "structure": {"cell": {"a": 10.169, "b": 3.309, "c": 7.498, "beta": 99.82}, "sites": [["Ti", "4i", 0.4328, 0, 0.2862], ["Ta", "4i", 0.2889, 0, 0.8613], ["Nb", "2a", 0, 0, 0], ["Nb", "4i", 0.1513, 0, 0.4315]], "relaxed_in": "r²SCAN", "starting_structure": "a calculated one from the Alexandria database"}, "ground_state": {"method": "r²SCAN", "program": "dft", "energy_above_hull_meV_per_atom": 54, "magnetic_order": "none"}, "notes_on_the_results": {"notes": ["The free electrons' plasma energy is 5.11 eV (6.1 along b, 4.7 at 12° from c and 4.4 at 22° from a). The plasmon is given for light polarised in the direction in which the crystal conducts best. That polarisation's ε₁ first rises through zero at 2.21 eV, but with an ε₂ of 14 that is too damped to count as a plasmon. The lowest zero that is sharp, or has little loss, is the plasmon at 20.16 eV.", "Up to 8 eV, the mean ε₂ of the transitions between bands has a local peak of 18 at 4.7 eV. For light polarised in the direction in which the crystal conducts best, the ε₂ of the transitions between bands is already over 1 at 0.3 eV, the lowest energy that is looked at, so no onset is given. A clear window, in which it stays under 1 just above the plasmon, is looked for only where the plasmon lies under 5 eV.", "At 633 nm, depending on the polarisation, the reflectance runs from 58 to 64%, a contrast of 6 points.", "The absorption of a small sphere of it in water has no strong, clear peak between 0.5 and 5 eV. The sphere's plasmon needs ε₁ near −3.5 and a small ε₂.", "From 3.48 eV to 4.30 eV, ε₁ is negative for one polarisation and positive for another, and that is the widest of several such stretches. But to count as hyperbolic it has to be larger in size than ε₂ in both, and no such range is 0.05 eV wide. Within that stretch it comes nearest at 4.01 eV, where ε is −0.43 + 16i at 36° from a and 0.33 + 13i at 26° from c."]}, "run_times": {"this_property": ["r²SCAN single point with independent-particle optics (7 atoms, 540 k-points, 270-point k-mesh for the optics, 119 bands, k·p interpolation between the k-points): 1.9 min on 4 vCPUs (AMD EPYC)."]}}